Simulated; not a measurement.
{"film": "amorphous In–Ga–Zn oxide (In:Ga:Zn = 4:1:1)", "defect": "one H in an oxygen vacancy", "method": "Plane-wave PAW DFT in VASP 6.6.1, with the potentials In_d, Ga_d_GW, Zn, O and H, at 450 eV, in a periodic amorphous cell of about 72 metal atoms, made self-consistent at the one k-point (¼, ¼, ¼). Each run begins with a rough one in PBEsol, which in a charged cell gives a BRMIX warning, as it starts from neutral atoms. Every run is a single point at a structure that r²SCAN relaxed in our DFT code, in a cell that a learned potential had quenched. A defect's structure is a minimum from a search about one site. It needn't be the lowest there, nor its charge the stable one. The cell has one defect for about 100 O, and a uniform background cancels any charge. Its O are matched to the perfect film's by the least movement, which also names any vacant site, and a distance from the defect is from the nearest of that site and its H. r²SCAN and LAK are meta-GGAs, and HSE06 is a screened hybrid. A quadrupole coupling, as NMR sees it, is C_Q = eQV_zz/h, where V_zz is the largest principal value in size of the electric field gradient at the nucleus, with the atoms at rest and no spin. η is that tensor's asymmetry, from 0 to 1, and near 1 the sign of C_Q means little. Q is 2.85783 for ²H, −25.58 for ¹⁷O, 772 for ¹¹⁵In, 107 for ⁷¹Ga and 122 for ⁶⁷Zn, in mb (Pyykkö, Mol. Phys. 116, 1328, 2018), the last good to 8%. The cores are frozen, so their polarisation is left out. The atoms described are any H, any hydroxyl's O, the nearest metal to any H on metal and, where electrons are trapped, the nearby metal or pair of metals whose spheres gain most s electrons in r²SCAN. Beside an H, those must also match the metals that hold the electrons in our DFT code. If that leaves no O or no metal, the most changed one is added, which is that within 4 Å whose 1s level the defect moves most, up or down. In, Ga and Zn count as bonded to O within 2.65, 2.35 and 2.5 Å, and to H within 2.45, 2.2 and 2.25, and H to O within 1.3.", "film's_making": "The film is modelled by 7 cubic, periodic and stoichiometric cells of 174 atoms, with no surface and no hydrogen of their own. A learned potential cooled each from a melt, at 10 K/ps from 1,900 to 700 K, at no pressure. 1 more of this film's cells was dropped for beginning to crystallise. r²SCAN relaxed the cells to zero pressure, though a cube keeps a shear stress of about 1 GPa, and aged them: it put a vacancy (neutral, and +2) or a proton at each O, or a hydride beside each metal atom, relaxed, undid that and relaxed again, and kept any form that was over 0.04 eV lower with no O–O or metal–metal bond. A wider search can still find lower ones. A sputtered or ALD film isn't made so, and its structure may differ.", "known_errors": "Against PySCF's r²SCAN with all electrons in 11 small molecules, the gradients at In, Ga and Zn were on average 10 to 12% too small with the usual potentials, and 2 to 4% with semicore ones, which free the next s and p shells. With either they were about 4% too small at O, and 3% too large at H. In four cells of amorphous InGaZnO₄, semicore potentials raised In's by 10%, Ga's by 9% and Zn's by 4%. No value here is corrected for that. In five defects' cells with the usual potentials, a cutoff of 600 eV or four k-points moved an element's in r²SCAN by under 1% on average. No larger cell was tried, and no second code has repeated a film.", "lab_check": "Against seven measured couplings of Zn, Ga and O in crystalline oxides and hydroxides, r²SCAN's median miss was 20%, which misses our bar of 15%, LAK's 20% and HSE06's 18%. r²SCAN's were 20 to 26% too small at three Ga, 43% at the one Zn, and up to 17% too large at three O. With semicore potentials, which we tried afterwards, its median miss was 18%. We found none at In or H, or in a film.", "series": "Quadrupole couplings: single H atoms in oxygen vacancies in amorphous In–Ga–Zn oxide (In:Ga:Zn = 4:1:1)", "cell": {"name": "cell 2, site 136", "atoms_with_no_defect": "In48 Ga12 Zn12 O102", "side_Å": 13.23, "film's_density_g/cm³": 6.37}, "charge": "−1", "hydrogen_is": "H on metal", "metals_about_the_vacant_site_in_the_perfect_film": "In4", "atoms_within_4_Å_of_the_defect_or_described_below,_by_their_numbers_in_this_cell,_xyz_in_Å": "the vacant site: -1.66 2.86 1.75; H 173: 0.00 0.00 0.00; Ga 54: -1.92 4.37 2.40; In 30: -3.05 2.37 0.82; O 135: -1.52 1.06 1.77; In 35: -0.05 2.78 0.93; In 31: -1.72 -0.61 0.29; In 27: 1.80 0.14 0.79; O 162: 1.57 1.82 -0.53; O 138: 0.08 -0.03 -2.50; Zn 68: 0.61 -1.76 -1.75; O 156: -0.58 -2.49 -0.26; O 147: -3.74 4.12 2.72; O 114: 0.69 -1.13 2.30; O 99: 2.33 -1.35 -0.73; In 41: -0.05 1.93 -2.30; O 131: -2.81 0.98 -0.71; O 86: -3.69 3.97 -0.27; O 98: -0.62 3.50 -1.08; O 132: -1.24 4.88 4.04; O 72: -1.64 5.92 1.34; O 126: 1.20 1.65 2.36; In 8: -0.26 0.52 3.49; O 136: 1.24 4.30 1.49; O 87: -4.77 1.72 1.78; In 44: 0.33 -3.08 1.51; Zn 67: -2.57 5.49 -0.53; O 167: -3.09 -1.54 -1.17; O 113: -1.05 1.78 5.18; Ga 49: -5.12 2.79 3.24; O 140: -3.16 -1.48 1.78; O 104: 3.44 -0.75 1.81", "about_this_form": ["A wider search in r²SCAN has since found a lower form at this site and charge.", "In r²SCAN this form's highest filled level lies over the conduction edge or within 0.3 eV of it, so in a larger cell the band may take its electrons.", "Its H is bonded as at charge +1, and metals nearby trap the two further electrons. Except in Ga-rich films with no In, such forms nearly always lie over their site's form at +1 in HSE06, even with the Fermi level at the conduction edge."], "nuclei": [{"nucleus": "²H of atom 173", "is": "an H on metal", "neighbours_(and_how_many_O_each_metal_has)": "In at 1.85 Å (5 O), In at 1.97 Å (5 O); nearest O at 2.46 and 2.50 Å", "C_Q_MHz": {"r²SCAN": 0.061, "LAK": 0.063, "HSE06": 0.063}, "η": {"r²SCAN": 0.05, "LAK": 0.05, "HSE06": 0.06}}, {"nucleus": "¹⁷O of atom 138", "is": "the most changed O within 4 Å", "neighbours_(and_how_many_O_each_metal_has)": "Zn at 1.89 Å (4 O), Zn at 1.96 Å (5 O), In at 1.98 Å (5 O)", "from_the_defect_Å": 2.5, "in_the_perfect_film": "Zn at 1.97 Å (4 O), In at 2.04 Å (5 O), Zn at 2.16 Å (6 O), In at 2.29 Å (6 O)", "moved_from_there_Å": 0.65, "in_the_perfect_film_in_r²SCAN": {"C_Q_MHz": -3.19, "η": 0.95}, "C_Q_MHz": {"r²SCAN": -4.74, "LAK": -4.37, "HSE06": -5.0}, "η": {"r²SCAN": 0.85, "LAK": 0.8, "HSE06": 0.86}}, {"nucleus": "¹¹⁵In of atom 31", "is": "the nearest metal to an H on metal", "neighbours": "O at 2.17, 2.21, 2.24, 2.25 and 2.26 Å; H at 1.85 Å; nearest metal Ga at 3.20 Å", "from_the_defect_Å": 1.85, "in_the_perfect_film": "O at 2.05, 2.13, 2.14, 2.14, 2.29 and 2.63 Å; nearest metal Ga at 3.08 Å", "moved_from_there_Å": 0.49, "in_the_perfect_film_in_r²SCAN": {"C_Q_MHz": 367, "η": 0.48}, "C_Q_MHz": {"r²SCAN": 168, "LAK": 166, "HSE06": 176}, "η": {"r²SCAN": 0.72, "LAK": 0.75, "HSE06": 0.69}}, {"nucleus": "⁷¹Ga of atom 54", "is": "a metal with a share of the trapped electrons", "neighbours": "O at 1.85, 1.87 and 1.90 Å; nearest metal In at 2.79 Å", "from_the_defect_Å": 1.66, "in_the_perfect_film": "O at 1.81, 1.82, 1.83 and 1.89 Å; nearest metal In at 3.06 Å", "moved_from_there_Å": 0.24, "s_electrons_gained_in_r²SCAN": 0.08, "in_the_perfect_film_in_r²SCAN": {"C_Q_MHz": -12.9, "η": 0.33}, "C_Q_MHz": {"r²SCAN": 9.7, "LAK": -10.2, "HSE06": 10.1}, "η": {"r²SCAN": 0.83, "LAK": 0.93, "HSE06": 0.91}}, {"nucleus": "¹¹⁵In of atom 35", "is": "a metal with a share of the trapped electrons", "neighbours": "O at 2.07, 2.21, 2.21, 2.38 and 2.42 Å; nearest metal Ga at 2.86 Å", "from_the_defect_Å": 1.81, "in_the_perfect_film": "O at 2.05, 2.08, 2.17, 2.18, 2.26 and 2.27 Å; nearest metal In at 3.05 Å", "moved_from_there_Å": 0.29, "s_electrons_gained_in_r²SCAN": 0.06, "in_the_perfect_film_in_r²SCAN": {"C_Q_MHz": -133, "η": 0.41}, "C_Q_MHz": {"r²SCAN": -129, "LAK": -129, "HSE06": -139}, "η": {"r²SCAN": 0.99, "LAK": 0.87, "HSE06": 0.92}}], "other_atoms_within_4_Å": {"columns": "the atom (and its neighbours), its distance from the defect in Å, C_Q in MHz in the perfect film in r²SCAN, the same here in r²SCAN, LAK and HSE06, and η here in r²SCAN", "rows": ["In 30 (4 O) 1.74 -129 -140 -136 -148 0.26", "O 135 (In4) 1.81 -2.63 -3.04 -2.80 -3.22 0.63", "In 27 (5 O and 1 H, was 6 O) 1.97 199 -188 -185 -196 0.71", "O 162 (In3Ga) 2.46 3.45 4.49 4.24 4.69 0.57", "Zn 68 (5 O, was 6 O) 2.55 13.9 17.8 18.4 17.9 0.22", "O 156 (In3Zn) 2.57 1.79 1.44 1.29 1.59 0.60", "O 147 (InGa2) 2.62 4.29 5.35 4.97 5.51 0.51", "O 114 (In4) 2.65 -1.96 -1.66 -1.52 -1.76 0.38", "O 99 (In2GaZn) 2.79 -1.91 -1.48 -1.40 -1.56 0.79", "In 41 (5 O) 3.00 339 -380 -376 -406 0.97", "O 131 (In2Ga) 3.06 4.85 -3.48 -3.21 -3.68 0.95", "O 86 (In2Zn) 3.07 4.25 4.85 4.45 5.03 0.32", "O 98 (In3) 3.08 3.33 4.25 3.93 4.42 0.25", "O 132 (InGaZn2) 3.08 3.13 2.89 2.65 2.98 0.62", "O 72 (In2GaZn) 3.08 1.00 1.26 1.18 1.31 0.99", "O 126 (In4) 3.12 2.48 1.73 1.63 1.85 0.20", "In 8 (6 O) 3.23 281 -184 -182 -194 0.40", "O 136 (In3) 3.25 5.10 5.06 4.62 5.35 0.59", "O 87 (In2Ga) 3.31 4.46 4.19 3.81 4.44 0.23", "In 44 (5 O) 3.44 -140 169 168 176 0.71", "Zn 67 (4 O) 3.59 34.1 -36.1 -36.4 -37.5 0.86", "O 167 (In3Ga) 3.65 -1.98 2.51 2.37 2.63 0.84", "O 113 (In2Zn2, was In2Zn) 3.65 5.90 4.24 3.98 4.44 0.41", "Ga 49 (5 O) 3.77 -12.1 -15.1 -15.1 -15.6 0.43", "O 140 (In4) 3.92 -1.57 -2.48 -2.34 -2.59 0.50", "O 104 (In4) 3.96 1.88 1.81 1.67 1.88 0.41"]}, "run_times": ["r²SCAN ground state, with core levels and field gradients, in VASP, 2 runs (174 atoms): 637 to 924 s each on 16 vCPUs (AMD EPYC, Intel Xeon).", "LAK ground state, with core levels and field gradients, in VASP (174 atoms): 962 s on 16 vCPUs (AMD EPYC).", "HSE06 ground state, with core levels and field gradients, in VASP (174 atoms): 3,975 s on 16 vCPUs (AMD EPYC)."]}